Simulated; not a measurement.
{"formula": "Cs2PdSe8", "space_group": "I4_1/acd", "property": "relaxed structure and ground state", "method": {"name": "r²SCAN+rVV10", "program": "dft", "in_general": "The crystal is relaxed with density functional theory in a plane-wave PAW code, using r²SCAN+rVV10, with spin. That is r²SCAN, a meta-GGA functional, with the nonlocal rVV10 term for dispersion forces. DFT starts from a learned potential's guess (PET-MAD or PET-OMat) where that lies near the starting structure, and from the starting structure too where the guess goes far. A few collinear magnetic orders are tried wherever a moment survives, and the relaxation keeps the starting symmetry unless such an order lowers it. All this is at 0 K, for perfectly ordered crystals, without zero-point energy, spin–orbit coupling or a Hubbard U."}, "structure": {"origin_choice": 2, "cell": {"a": 15.015, "c": 12.819}, "sites": [["Cs", "16f", 0.1164, 0.3664, 0.125], ["Pd", "8a", 0, 0.25, 0.375], ["Se", "32g", 0.0295, 0.0902, 0.8856], ["Se", "32g", 0.0953, 0.0031, 0.343]], "relaxed_in": "r²SCAN+rVV10", "starting_structure": "a calculated one from the Materials Project", "before_relaxation": {"space_group": "I4_1/acd", "origin_choice": 2, "cell": {"a": 15.221, "c": 13.165}, "sites": [["Cs", "16f", 0.1156, 0.3656, 0.125], ["Pd", "8a", 0, 0.25, 0.375], ["Se", "32g", 0.0289, 0.0917, 0.8841], ["Se", "32g", 0.0928, 0.0047, 0.3404]]}}, "values": {"volume_Å3_per_atom": 32.84, "density_g_per_cm3": 4.62, "formation_energy_eV_per_atom": -0.578, "cohesive_energy_eV_per_atom": 3.09, "band_gap_eV": 1.37, "least_direct_gap_eV": 1.37, "magnetic_order": "none"}, "notes_on_the_results": {"notes": ["Relaxed Cs₂PdSe₈: space group I4_1/acd, 44 atoms in the primitive cell, 32.84 Å³ per atom, 4.62 g/cm³", "Neighbours: Cs has 10 Se at 3.61 to 4.12 Å and 2 Pd at 4.05 Å [4 more Se at 4.66 to 4.77 Å]. Pd has 4 Se at 2.44 Å [PdSe₄ square]. Se1 has 1 Se at 2.35 Å, 1 Pd at 2.44 Å (Se–Se–Pd 113°) and 3 Cs (1 at 3.61, 1 at 3.65 and 1 at 3.83 Å). Se2 has 2 Se at 2.35 and 2.39 Å (105° apart) and 2 Cs at 3.81 and 4.12 Å.", "Formation energy: −0.578 eV per atom, from bcc Cs (space group Im-3m), fcc Pd (space group Fm-3m, ferromagnetic in r²SCAN+rVV10, unlike the real metal; the moments lower it by about 10 meV per atom) and trigonal Se (space group P3_121).", "Magnetism: no moments survive from a start with parallel spins.", "Band gap (r²SCAN+rVV10): 1.37 eV, direct, at a point near k = (1, 0, 0.07). Here k is in the reciprocal axes of the conventional cell."]}, "run_times": {"this_calculation": ["The learned potential PET-MAD, first guess at the structure, which DFT may not use (44 atoms): 11 s on 4 vCPUs (Intel Xeon).", "r²SCAN+rVV10 single point, 2 runs (44 atoms): 29 s (2×2×2 k-mesh, spin-polarised) and 55 s (3×3×3 k-mesh) on 16 vCPUs.", "r²SCAN+rVV10 relaxation (44 atoms, 2×2×2 k-mesh, 7 steps): 65 s on 16 vCPUs (Intel Xeon).", "r²SCAN+rVV10 single point with band energies, 3 runs (44 atoms, 2×2×2 k-mesh): from 33 s (bands at 11 k-points) to 52 s (bands at 29 k-points) on 16 vCPUs, summing to 2.0 min.", "Together these used 73 vCPU-minutes."]}}